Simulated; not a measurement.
{"formula": "Mg2VO3", "space_group": "Immm", "property": "vacancy", "of": {"defect": "V vacancy", "charge": 0}, "method": {"name": "r²SCAN+U (U = 1 eV on V) supercell, relaxed in a fixed cell", "program": "dft", "known_error": ""}, "notes": ["It is in an antiferromagnetic supercell of 96 atoms that repeats every 10.4 Å.", "With a U, the energy of elemental V has a shift that is fitted to measured formation enthalpies.", "Only the neutral defect was calculated, though in a crystal with a gap a charged one may cost less.", "The remaining notes are on the crystal's structure and ground state.", "In our tests on oxides, the gap in r²SCAN with a U missed measured ones by 0.5 eV on average, and was about as often too wide as too narrow.", "r²SCAN+U can choose the wrong magnetic order, or give one to a crystal that really has none."], "caution": "Some of these results are doubtful; see the notes after them.", "values": {"formation_energy_with_its_atom_put_in_its_element_eV": 1.26, "element_as": "V's fitted energy", "change_of_net_moment_muB": 1.0}, "structure": {"cell": {"a": 2.973, "b": 4.262, "c": 9.061}, "sites": [["Mg", "4i", 0, 0, 0.3336], ["V", "2a", 0, 0, 0], ["O", "2d", 0.5, 0, 0.5], ["O", "4j", 0.5, 0, 0.1734]], "relaxed_in": "r²SCAN+U (U = 1 eV on V)", "starting_structure": "a calculated one from the Open Quantum Materials Database"}, "ground_state": {"method": "r²SCAN+U", "program": "dft", "energy_above_hull_meV_per_atom": 5, "magnetic_order": "antiferromagnetic"}, "notes_on_the_results": {"notes": ["Relaxing moves the nearest atoms: 6 O by 0.10 to 0.21 Å outwards.", "The crystal's gap in r²SCAN+U is 2.56 eV, and the vacancy leaves 2.0 empty states in it, about 0.4 eV above the valence band, and 2.0 empty states in it, about 1.7 eV above the valence band. Further empty levels lie down to about 0.3 eV under the conduction band, and its filled levels lie up to about 0.1 eV above the valence band.", "If V's charge in the crystal is +2, as was assumed, its vacancy leaves two holes. A U can hold them on single atoms, so relaxations were started with them on chosen atoms, and with none chosen. In the lowest, they go mainly to 2 V at 4.3 Å from the empty site. The moment within those atoms' spheres is 1.5 μB, against 2.2 in the crystal. Of the four starts, one ended in that state. The start on 2 V at 3.0 Å ended with them partly on 2 V at 4.3 Å, 0.02 eV higher. The start on 2 V at 4.3 Å ended with them on 2 V at 4.3 Å, 0.02 eV higher. The start with none chosen ended with them partly on 2 V at 3.0 Å and 2 V at 4.3 Å, 0.12 eV higher. No start put a lone hole on a single anion. Other placements may be lower.", "A learned potential (PET-OMat) gave DFT its first guess, and found no other low minimum by pushing the atoms around this vacancy. Five further starting structures for DFT had a new bond or two between the vacancy's anions, or one anion moved into the empty site. Those gave no clearly lower form. Also relaxed: the same site from a starting structure with bonded anions, 0.02 eV higher (its largest move is O's 0.21 Å); the same site from a starting structure with bonded anions, 0.06 eV higher (its largest move is O's 0.15 Å).", "The crystal lies above a mixture that has elemental V, so V's chemical potential in it may be above the element's, which would raise the energy by as much.", "The remaining notes are on the crystal's structure and ground state.", "The lowest calculated mixture of competing phases rests on the fitted energy of V, with which that metal's compounds are usually off by 0.1 eV for each of its atoms, and seldom by over 0.3. Alloys and other metal-rich compounds of V are left out in r²SCAN+U, and one of them might lower the mixture."]}, "run_times": {"this_property": ["The learned potential PET-OMat, relaxations of a supercell with a vacancy (95 atoms, 1 defect position): 43 s on 16 vCPUs (AMD EPYC).", "r²SCAN+U relaxation in a fixed cell, 21 runs (6 k-points, spin-polarised): from 54 s (95 atoms, 9 steps) to 7.0 min (95 atoms, 21 steps) on 16 vCPUs (AMD EPYC), summing to 80 min.", "r²SCAN+U single point (12 atoms, 48 k-points, spin-polarised): 8 s on 4 vCPUs (AMD EPYC).", "r²SCAN+U single point, 4 runs (spin-polarised): from 7 s (12 atoms, 6×6×6 k-mesh) to 3.6 min (95 atoms, 3×3×3 k-mesh) on 16 vCPUs (AMD EPYC), summing to 7.5 min.", "Together these used 24 vCPU-hours.", "Its runs, timed or not, include those on the perfect crystal, but not any shared ones behind its element's energy."]}}